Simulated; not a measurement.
{"property": "adsorption energy beyond DFT", "adsorbate": "H2S", "adsorbate_name": "hydrogen sulfide", "adsorbate_formula": "H2S", "surface": "a free sheet of graphene", "series": ["Adsorption of the hydrides of Si, P, S and Cl on a free sheet of graphene, changing the element", "Adsorption of H2S on layered materials, changing the material"], "definition": "The energy of the slab with one adsorbate, less those of the relaxed clean slab and the free adsorbate, so that a negative one means binding. It has no zero-point, thermal or spin–orbit term.", "slab": "The sheet has the bulk crystal's lattice, and one atom is held so that it can't drift. Its cell has 50 C, and one adsorbate on one side, which is 0.77 per nm².", "structures": "A value beyond DFT is from single points on r²SCAN+rVV10's lattice and structures, and not at its own minimum. The structure with the adsorbate is the lowest found in which it stays whole, from poses that learned potentials proposed. No atom of it is within bonding distance of the surface, and it has no ordinary hydrogen bond.", "methods": {"RPA": "Exact exchange and the RPA's correlation on PBEsol's orbitals, with PAW, cutoffs of 570 eV for the orbitals and 200 eV for the response, and the DFT code's own corrections for that cutoff and for the mesh. It takes the whole slab, without spin, in a cell 18 Å high, with a shifted 2×2 mesh, and the free adsorbate in a box. The slab has Fermi–Dirac smearing of 0.1 eV.", "the functionals": "Plane-wave PAW DFT, with a dipole correction and Gaussian smearing of 0.2 eV, extrapolated to none. r²SCAN+rVV10 relaxed the slabs at a cutoff of 570 eV with a shifted 3×3 mesh. rev-vdW-DF2 and RPBE-D3 are self-consistent single points on those structures, at 510 eV. D3 is the dftd3 library's, with zero damping for RPBE. The free adsorbate is in a box, at Γ with 0.01 eV of smearing. The DFT code's cutoffs are the middle of a smooth edge, and its single points have its search for lower electronic states. The slab's runs have no spin."}, "known_errors": {"beyond DFT": "Against 7 measured energies of small molecules on graphite, RPA erred by 0.07 eV (24%) on average, nearly all by binding too weakly, which met our marks; r²SCAN+rVV10 erred by 0.01 eV (4%) in the same cases. In tests of convergence alone, a finer mesh or a higher response cutoff moved the RPA by 0.01 eV (1%) on average.", "the functionals": "Against 9 measured energies of hydrocarbons, N₂ and CO on graphite or graphene, r²SCAN+rVV10 passed our check. It missed them by 0.01 eV on average (3% of their mean), and changes between like cases by 0.02 eV (7%). The other methods' errors in the energies were 6% in rev-vdW-DF2 and 6% in RPBE-D3. None of those adsorbates had S, so this case counts as unchecked. In 76 adsorptions of molecules on silicon and, less often, its oxide and nitride, mostly weak ones, the mean differences from our values corrected to CCSD(T) were 8% (0.05 eV) for r²SCAN+rVV10, 10% for rev-vdW-DF2, 12% for ωB97M-V, 15% for RPBE-D3 and 17% for HSE06-D3. In 70 random cases, two searches that were at least as thorough as this one differed by over 0.05 eV in five (by up to 1.2 eV, or about 50%), and in a sixth only one of them found a minimum with the molecule whole. So a lower structure is missed in a few per cent or more. In 25 cases, 1.3 to 2 times the area moved the energy by 0.02 eV on average (1%), and 0.19 at most. In 27 cases on nine crystalline faces, a slab half as thick again moved it by 0.01 eV on average (1%) and 0.08 at most, but on rutile TiO₂(110) the thickness moved it by up to 0.3 eV (12%)."}, "adsorption_energy_eV": {"RPA": -0.15, "r²SCAN+rVV10": -0.17, "rev-vdW-DF2": -0.17, "RPBE-D3": -0.18}, "agreement": "All the methods agree on the sign.", "structure": {"about": "In Å, from the slab's nearest atom, with z along the outward normal.", "cell_ang": [[12.274, 0.0, 0.0], [-6.137, 10.629, 0.0], [0.0, 0.0, 17.0]], "adsorbate": ["S -2.29 1.19 3.30", "H -1.20 0.65 2.74", "H -1.83 0.94 4.54"], "nearest_atoms_of_the_slab": ["C 0.00 0.00 0.00", "C -1.23 -0.71 0.00", "C 0.00 1.42 0.00", "C -2.46 0.00 -0.01", "C -1.23 2.13 -0.01", "C -2.46 1.42 -0.02", "C -3.68 2.13 -0.01", "C -1.23 -2.13 0.00", "C 1.23 -0.71 0.01", "C -3.68 -0.71 0.00"]}, "run_times": ["the RPA on PBEsol's orbitals, in the DFT code, 3 runs (3 to 53 atoms): 19 to 118 s each on one H200."]}